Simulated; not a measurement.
{"formula": "WMo3Fe8", "space_group": "P3m1", "property": "plasma frequency and Fermi velocity", "method": {"name": "r²SCAN", "program": "The DFT code and BoltzTraP2 26.3.1", "known_error": "In our tests on 28 metals, its plasma frequencies missed the measured ones by 13% in the median and were mostly too high, most of all in the magnets Fe and FeSn, at 1.7 and 2.6 times the measured."}, "notes": ["BoltzTraP2 interpolated the bands from 1117 irreducible k-points. The sums over the Fermi surface are at 300 K, without spin–orbit coupling. The plasma frequency is Drude's, unscreened. All electrons are taken to have one mean free path λ, which isn't calculated. Correlations that make electrons heavier are left out.", "These are the figures of the magnetic order that is given, and can change much with that order.", "The remaining notes are on the crystal's structure and ground state.", "r²SCAN puts the magnetic metals Cr, Fe and Co too low in energy beside many of their compounds, so one that has been made can seem unstable, most of all where that element is among its competing phases.", "r²SCAN can give a metal moments that are too large, or that the real one lacks, and can choose the wrong order."], "values": {"plasma_frequency_eV": 2.91, "rms_fermi_velocity_1e5_m_per_s": 2.48, "resistivity_times_mean_free_path_1e-16_ohm_m2": 15.4, "lowest_plasma_frequency_eV": 2.84, "highest_plasma_frequency_eV": 2.94, "resistivity_times_mean_free_path_along_best_axis_1e-16_ohm_m2": 15.2, "resistivity_times_mean_free_path_along_worst_axis_1e-16_ohm_m2": 15.5, "spin_polarisation_of_current_percent": 7}, "structure": {"cell": {"a": 4.799, "c": 7.823}, "sites": [["W", "1a", 0, 0, 0], ["Mo", "1a", 0, 0, 0.3783], ["Mo", "1b", "1/3", "2/3", 0.4999], ["Mo", "1b", "1/3", "2/3", 0.8794], ["Fe", "1c", "2/3", "1/3", 0.4394], ["Fe", "1c", "2/3", "1/3", 0.9394], ["Fe", "3d", 0.497, 0.503, 0.1891], ["Fe", "3d", 0.8364, 0.1636, 0.6898]], "relaxed_in": "r²SCAN", "starting_structure": "a calculated one from the Alexandria database"}, "ground_state": {"method": "r²SCAN", "program": "dft", "energy_above_hull_meV_per_atom": 140, "magnetic_order": "ferromagnetic"}, "notes_on_the_results": {"notes": ["The plasma frequency is 2.94 eV in the ab plane and 2.84 along c, with a root mean square of 2.91.", "The resistivity times λ is 15.5 × 10⁻¹⁶ Ω m² in the ab plane and 15.2 along c, with a harmonic mean of 15.4.", "The mean plasma frequency is 2.12 eV for the majority spin and 1.99 eV for the minority spin, which add in squares. In these sums the two spins have 0.33 and 0.35 states per eV and atom, with root-mean-square velocities of 2.59 and 2.37 × 10⁵ m/s. With one relaxation time, the current's spin polarisation is 7%, in favour of the majority spin."]}, "run_times": {"this_property": ["r²SCAN single point with band energies, 11 runs (12 atoms, 864 k-points, spin-polarised): from 30 s (bands at 69 k-points) to 77 s (bands at 320 k-points) on 16 vCPUs (AMD EPYC), summing to 11 min.", "BoltzTraP2, band interpolation and Boltzmann transport, 4 runs (12 atoms, 17 bands): from 7 s (69 irreducible k-points) to 17 s (1,117 irreducible k-points) on 4 vCPUs (AMD EPYC), summing to 39 s.", "Together these used 2.9 vCPU-hours."]}}